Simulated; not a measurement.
{"formula": "K9Sm3Si12O32F2", "space_group": "P-1", "property": "Bader charges", "method": {"name": "r²SCAN, with Bader's analysis of the density", "program": "our DFT code", "known_error": "In our tests on ten compounds of lanthanides with 4f in the core, our DFT code's charge on the lanthanide was 0.03 to 0.08 e higher than VASP's, and no other element's differed by more."}, "notes": ["Sites are numbered by element in the order of the structure's list, and are given only where an element's atoms differ by 0.05 e or more.", "A Bader charge is not an oxidation state: in a salt it's usually smaller, and in an alloy it also counts how the atoms share the space.", "Our own script averages the atoms' charges, and gives any maximum of the density on a bond between two like atoms of a non-metal or metalloid to those atoms.", "The remaining notes are on the crystal's structure and ground state.", "Sm is calculated as trivalent, with its 4f electrons held in the core, so their moment and levels are left out. Its PAW file is pslibrary's, regenerated with an added f projector that was set by agreement with VASP.", "Sm's empty 4f level may really lie below the conduction band, and narrow the gap.", "The gap in r²SCAN is usually too narrow, unless a real 4f level lies inside it."], "structure": {"cell": {"a": 6.918, "b": 11.401, "c": 11.496, "alpha": 87.44, "beta": 89.57, "gamma": 80.16}, "sites": [["K", "1a", 0, 0, 0], ["K", "2i", 0.2302, 0.385, 0.9816], ["K", "2i", 0.3294, 0.1518, 0.7862], ["K", "2i", 0.3298, 0.1924, 0.2205], ["K", "2i", 0.4854, 0.6698, 0.488], ["Sm", "1f", 0.5, 0, 0.5], ["Sm", "2i", 0.0153, 0.5153, 0.665], ["Si", "2i", 0.0519, 0.2326, 0.5115], ["Si", "2i", 0.1566, 0.9109, 0.3029], ["Si", "2i", 0.1622, 0.8604, 0.6902], ["Si", "2i", 0.188, 0.6958, 0.1617], ["Si", "2i", 0.2181, 0.6645, 0.8844], ["Si", "2i", 0.4807, 0.4827, 0.2582], ["O", "2i", 0.0027, 0.3488, 0.788], ["O", "2i", 0.0105, 0.7876, 0.6257], ["O", "2i", 0.0273, 0.3752, 0.5185], ["O", "2i", 0.0419, 0.9914, 0.7242], ["O", "2i", 0.0449, 0.6003, 0.8454], ["O", "2i", 0.116, 0.8171, 0.4073], ["O", "2i", 0.1881, 0.8373, 0.1827], ["O", "2i", 0.2115, 0.6852, 0.0224], ["O", "2i", 0.217, 0.7947, 0.8185], ["O", "2i", 0.2662, 0.1632, 0.5425], ["O", "2i", 0.3116, 0.4163, 0.3096], ["O", "2i", 0.3447, 0.5159, 0.6518], ["O", "2i", 0.3434, 0.9684, 0.3287], ["O", "2i", 0.3548, 0.8702, 0.6186], ["O", "2i", 0.394, 0.6239, 0.2191], ["O", "2i", 0.435, 0.582, 0.8635], ["F", "2i", 0.2459, 0.1576, 0.004]], "relaxed_in": "r²SCAN", "starting_structure": "a measured one from the Crystallography Open Database"}, "values": {"mean_charges_e": {"K": 0.88, "Sm": 2.3, "Si": 3.33, "O": -1.66, "F": -0.88}, "charges_of_unlike_sites_e": {"O1": -1.61, "O2": -1.7, "O3": -1.6, "O4": -1.7, "O5": -1.62, "O6": -1.71, "O7": -1.7, "O8": -1.71, "O9": -1.7, "O10": -1.61, "O11": -1.61, "O12": -1.61, "O13": -1.61, "O14": -1.61, "O15": -1.71, "O16": -1.7}, "mean_basin_volumes_Å3": {"K": 20.6, "Sm": 15.6, "Si": 2.8, "O": 17.6, "F": 20.5}}, "ground_state": {"method": "r²SCAN", "program": "our DFT code", "energy_above_hull_meV_per_atom": 0, "magnetic_order_without_4f_moments": "none"}, "notes_on_the_results": {"notes": ["The basins leave out 3% of the cell, where the density is under 0.001 electrons per bohr³."]}, "run_times": {"this_property": ["Our DFT code, r²SCAN single point with Bader charges (58 atoms, 48 k-points): 80 s on 16 vCPUs (AMD EPYC)."]}}